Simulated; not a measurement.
{"formula": "Sr2RhPd4Sn3", "space_group": "P-4m2", "property": "Bader charges", "method": {"name": "r²SCAN, with Bader's analysis of the density", "program": "our DFT code", "known_error": "In our tests on over 100 crystals, our DFT code's and VASP's mean charges of an element differed by 0.01 e in the median, and by about 0.3 e at most, in perchlorates, where our DFT code's match a calculation with all the electrons."}, "notes": ["Sites are numbered by element in the order of the structure's list, and are given only where an element's atoms differ by 0.05 e or more.", "A Bader charge is not an oxidation state: in a salt it's usually smaller, and in an alloy it also counts how the atoms share the space.", "Our own script averages the atoms' charges, and gives any maximum of the density on a bond between two like atoms of a non-metal or metalloid to those atoms.", "Electrons between the atoms, as in an electride, count as an atom's unless the density has a maximum there.", "The values leave out spin–orbit coupling."], "structure": {"cell": {"a": 4.386, "c": 11.428}, "sites": [["Sr", "2g", 0, 0.5, 0.2376], ["Rh", "1a", 0, 0, 0], ["Pd", "1c", 0.5, 0.5, 0.5], ["Pd", "1d", 0, 0, 0.5], ["Pd", "2g", 0, 0.5, 0.861], ["Sn", "1b", 0.5, 0.5, 0], ["Sn", "2g", 0, 0.5, 0.6302]], "relaxed_in": "r²SCAN", "starting_structure": "a calculated one from the Alexandria database"}, "values": {"mean_charges_e": {"Sr": 1.41, "Rh": -0.46, "Pd": -0.75, "Sn": 0.22}, "charges_of_unlike_sites_e": {"Pd1": -0.67, "Pd2": -0.66, "Pd3": -0.84, "Sn1": 0.29, "Sn2": 0.19}, "mean_basin_volumes_Å3": {"Sr": 18.9, "Rh": 21.8, "Pd": 22.8, "Sn": 23.1}}, "ground_state": {"method": "r²SCAN", "program": "our DFT code", "energy_above_hull_meV_per_atom": 108, "magnetic_order": "none"}, "run_times": {"this_property": ["Our DFT code, r²SCAN single point with Bader charges (10 atoms, 384 k-points): 50 s on 4 vCPUs (Intel Xeon)."]}}